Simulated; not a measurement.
{"series": "Capture at the (-1/-2) level of N_As in zinc-blende GaAs, alone and with a neighbouring defect", "what_changes": "the neighbour", "about": "These values are gathered from the members' own records, and the series may have further members that aren't given here. A pair of members is compared in the methods that have both. The methods disagree on it if two put it in opposite orders, each by more than any stated margin, and it's otherwise too close to tell if one is within that margin. Signs are counted likewise. A percentage is null where the mean size is within the margin. Agreement between methods doesn't show that they're right.", "quantities": [{"quantity": "the level above the valence band, in eV", "methods_and_checks": ["DFT, in supercells of 120 to 224 sites, with the screened hybrid HSE06, r²SCAN with 1/ε∞ of exact exchange (DD-r²SCAN), the middle-range hybrid HISS and plain r²SCAN. Each has its own band edges and its own curves, along the line between the two charges' minima. A small v is a vacancy. HSE06's levels passed their lab check, missing 55 measured ones, mostly in Si, Ge and GaN, by 0.13 eV on average (10% of the gap), while HISS's and r²SCAN's failed it. HSE06's differences within a host missed by 0.14 eV, nearly their own mean size, its only three in oxides were about 0.4 eV too shallow, and no gate oxide or silicon nitride was checked."], "members": [{"member": "N_As–v_Ga", "note": "Its own record has further notes.", "DD-r²SCAN": 0.4, "HISS": 0.58, "r²SCAN": 0.23}, {"member": "B_Ga–N_As", "note": "-1 is never the stable charge. Its own record has further notes."}, {"member": "Cu_Ga–N_As", "HSE06": 0.49, "DD-r²SCAN": 0.56, "HISS": 0.56, "r²SCAN": 0.42}, {"member": "Ga_As–N_As", "HSE06": 0.83, "DD-r²SCAN": 0.82, "r²SCAN": 0.64}]}, {"quantity": "the mean of the two charges' relaxation energies, in eV", "methods_and_checks": ["DFT, in supercells of 120 to 224 sites, with the screened hybrid HSE06, r²SCAN with 1/ε∞ of exact exchange (DD-r²SCAN), the middle-range hybrid HISS and plain r²SCAN. Each has its own band edges and its own curves, along the line between the two charges' minima. A small v is a vacancy. These missed their lab check: 20 in HSE06, mostly in GaN, were too large by 0.17 eV on average (53% of their mean), as an offset and not a factor, though changes within a host were good to 28%."], "members": [{"member": "N_As–v_Ga", "note": "Its own record has further notes. HSE06's and DD-r²SCAN's rest on an extended curve."}, {"member": "B_Ga–N_As", "note": "-1 is never the stable charge. Its own record has further notes. HSE06's and DD-r²SCAN's rest on an extended curve."}, {"member": "Cu_Ga–N_As"}, {"member": "Ga_As–N_As"}]}, {"quantity": "the classical barrier to capturing an electron, in eV, where the level is in the gap and the curves give one under 2.5", "methods_and_checks": ["DFT, in supercells of 120 to 224 sites, with the screened hybrid HSE06, r²SCAN with 1/ε∞ of exact exchange (DD-r²SCAN), the middle-range hybrid HISS and plain r²SCAN. Each has its own band edges and its own curves, along the line between the two charges' minima. A small v is a vacancy. These missed their lab check: half of 16 in HSE06 were 0.12 to 2.3 eV where the measured activation energy is under 0.09, so a high one doesn't show that the real capture is slow."], "members": [{"member": "N_As–v_Ga", "note": "Its own record has further notes. HSE06's, DD-r²SCAN's and r²SCAN's rest on an extended curve."}, {"member": "B_Ga–N_As", "note": "-1 is never the stable charge. Its own record has further notes. HSE06's, DD-r²SCAN's and HISS's rest on an extended curve."}, {"member": "Cu_Ga–N_As"}, {"member": "Ga_As–N_As", "r²SCAN": 0.03}]}, {"quantity": "the classical barrier to capturing a hole, in eV, where the level is in the gap and the curves give one under 2.5", "methods_and_checks": ["DFT, in supercells of 120 to 224 sites, with the screened hybrid HSE06, r²SCAN with 1/ε∞ of exact exchange (DD-r²SCAN), the middle-range hybrid HISS and plain r²SCAN. Each has its own band edges and its own curves, along the line between the two charges' minima. A small v is a vacancy. These missed their lab check: half of 16 in HSE06 were 0.12 to 2.3 eV where the measured activation energy is under 0.09, so a high one doesn't show that the real capture is slow."], "members": [{"member": "N_As–v_Ga", "note": "Its own record has further notes. HSE06's, DD-r²SCAN's and r²SCAN's rest on an extended curve."}, {"member": "B_Ga–N_As", "note": "-1 is never the stable charge. Its own record has further notes. HSE06's and r²SCAN's rest on an extended curve."}, {"member": "Cu_Ga–N_As", "note": "HSE06's, DD-r²SCAN's, HISS's and r²SCAN's rest on an extended curve."}, {"member": "Ga_As–N_As", "note": "HSE06's, DD-r²SCAN's, HISS's and r²SCAN's rest on an extended curve."}]}]}